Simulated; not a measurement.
{"formula": "SrRuO3", "space_group": "Cm", "property": "a calculation that gave no result", "of": {"calculation": "a fit to the energies of spin orders", "settings": {"transition": "Néel"}}, "method": {"name": "a fit to the energies of spin orders, for the crystal as relaxed in r²SCAN", "program": "The DFT code for the ground state"}, "notes": ["Those differ slightly, which adds to the error of any difference between the runs, and can by itself fail a check.", "The remaining notes are on the crystal's structure and ground state.", "r²SCAN can choose the wrong magnetic order, or give one to a crystal that really has none."], "caution": "The crystal's structure or ground state is in some doubt; see the notes after the results.", "structure": {"cell": {"a": 9.698, "b": 5.607, "c": 7.668, "beta": 113.41}, "sites": [["Sr", "2a", 0, 0, 0], ["Sr", "2a", 0.1979, 0, 0.6389], ["Sr", "2a", 0.42, 0, 0.2804], ["Ru", "2a", 0.5797, 0, 0.7977], ["Ru", "2a", 0.7222, 0, 0.1471], ["Ru", "2a", 0.8164, 0, 0.4994], ["O", "2a", 0.5025, 0, 0.004], ["O", "2a", 0.6497, 0, 0.5942], ["O", "2a", 0.9411, 0, 0.3426], ["O", "4b", 0.1999, 0.2475, 0.3148], ["O", "4b", 0.2358, 0.2629, 0.9587], ["O", "4b", 0.4316, 0.2573, 0.6811]], "relaxed_in": "r²SCAN", "starting_structure": "a calculated one from the Open Quantum Materials Database"}, "ground_state": {"method": "r²SCAN", "program": "dft", "energy_above_hull_meV_per_atom": 51, "magnetic_order": "antiferromagnetic"}, "notes_on_the_results": {"notes": ["The calculation in r²SCAN gave no ordering temperature. The couplings were to be fitted to the energies of collinear orders. 12 runs were made, in cells of up to 60 atoms, of which 7 are left out, for moments that changed their sizes or directions. The k-meshes have 24 to 48 points. That leaves too few to fix the couplings, so there are no values. Spins that turn over or change size with their order don't follow a Heisenberg model.", "The remaining notes are on the crystal's structure and ground state.", "The crystal's relaxation began in space group R-3m with 15 atoms in the primitive cell, and didn't keep that symmetry.", "The crystal lies 51 meV per atom above another structure of this formula, one from the Materials Project in space group Pnma.", "Against the structure on which the magnetic orders were first compared, the lowest one's relaxation strains the crystal by up to 2.0% and shifts atoms by up to 0.52 Å.", "Without a U, the gap in r²SCAN of a compound with moments on an open d shell can be several times too narrow.", "The ground state leaves out spin–orbit coupling, which is strong on Ru, and can change or remove the moments, and with them the order and any gap."]}, "run_times": {"this_calculation": ["r²SCAN single point, 10 runs (spin-polarised): from 18 s (30 atoms, 48 k-points) to 41 s (60 atoms, 24 k-points) on 16 vCPUs (AMD EPYC), summing to 4.4 min.", "r²SCAN single point, 2 runs (spin-polarised): 1.7 min (60 atoms, 24 k-points) and 5.1 min (30 atoms, 48 k-points) on 16 vCPUs (AMD EPYC).", "Together these used 3.0 vCPU-hours."]}}